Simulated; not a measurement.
{"formula": "Sr3Y(BO3)3", "space_group": "R-3", "property": "Bader charges", "method": {"name": "r²SCAN, with Bader's analysis of the density", "program": "our DFT code", "known_error": "In our tests on over 100 crystals, our DFT code's and VASP's mean charges of an element differed by 0.01 e in the median, and by about 0.3 e at most, in perchlorates, where our DFT code's match a calculation with all the electrons."}, "notes": ["Sites are numbered by element in the order of the structure's list, and are given only where an element's atoms differ by 0.05 e or more.", "A Bader charge is not an oxidation state: in a salt it's usually smaller, and in an alloy it also counts how the atoms share the space.", "Our own script averages the atoms' charges, and gives any maximum of the density on a bond between two like atoms of a non-metal or metalloid to those atoms.", "The remaining notes are on the crystal's structure and ground state.", "The gap in r²SCAN is typically 20 to 30% too narrow, by our tests."], "values": {"mean_charges_e": {"Sr": 1.66, "Y": 2.28, "B": 2.39, "O": -1.6}, "charges_of_unlike_sites_e": {"Y1": 2.31, "Y2": 2.24}, "mean_basin_volumes_Å3": {"Sr": 16.7, "Y": 12.3, "B": 1.6, "O": 15.6}}, "structure": {"cell": {"a": 12.378, "c": 9.388}, "sites": [["Sr", "18f", 0.042, 0.4642, 0.3137], ["Y", "3a", 0, 0, 0], ["Y", "3b", 0, 0, 0.5], ["B", "18f", 0.0557, 0.2013, 0.2381], ["O", "18f", 0.0081, 0.7416, 0.8059], ["O", "18f", 0.0475, 0.8803, 0.1439], ["O", "18f", 0.059, 0.1765, 0.3817]], "relaxed_in": "r²SCAN", "starting_structure": "a calculated one from the Materials Project"}, "ground_state": {"method": "r²SCAN", "program": "our DFT code", "energy_above_hull_meV_per_atom": 7, "magnetic_order": "none"}, "run_times": {"this_property": ["Our DFT code, r²SCAN single point with Bader charges (32 atoms, 100 k-points): 19 s on 16 vCPUs (AMD EPYC)."]}}